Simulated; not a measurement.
{"formula": "SrFe2As2", "space_group": "I4/mmm", "property": "relaxed structure and ground state", "method": {"name": "PBE0", "program": "dft", "in_general": "The crystal is relaxed with density functional theory in a plane-wave PAW code, using PBE0, a hybrid functional with a quarter of exact exchange, with spin. DFT starts from a learned potential's guess (PET-MAD or PET-OMat) where that lies near the starting structure, and from the starting structure too where the guess goes far. A few collinear magnetic orders are tried wherever a moment survives, and the relaxation keeps the starting symmetry unless such an order lowers it. All this is at 0 K, for perfectly ordered crystals, without zero-point energy, spin–orbit coupling, a Hubbard U or long-range dispersion forces. Here r²SCAN relaxes each crystal first and searches its magnetic orders. PBE0 then relaxes it again on a coarser k-mesh, and its energy is corrected to the usual mesh by the change that r²SCAN shows between the two. In HSE06, where we tested it, that leaves an error of about 2 meV per atom in an insulator, and up to 20 in a metal. Where both functionals give a crystal no moments and a gap of over 0.15 eV, and r²SCAN shows that the coarser mesh displaces its structure, that is corrected in the same way."}, "caution": "Some of these results are doubtful; see the notes after them.", "structure": {"cell": {"a": 3.991, "c": 13.016}, "sites": [["Sr", "2a", 0, 0, 0], ["Fe", "4d", 0, 0.5, 0.25], ["As", "4e", 0, 0, 0.3635]], "relaxed_in": "PBE0", "starting_structure": "a measured one from the Crystallography Open Database", "before_relaxation": {"space_group": "I4/mmm", "cell": {"a": 3.924, "c": 12.364}, "sites": [["Sr", "2a", 0, 0, 0], ["Fe", "4d", 0, 0.5, 0.25], ["As", "4e", 0, 0, 0.36]]}}, "values": {"volume_Å3_per_atom": 20.73, "density_g_per_cm3": 5.59, "formation_energy_eV_per_atom": -0.704, "band_gap_eV": 1.0, "least_direct_gap_eV": 1.32, "magnetic_order": "antiferromagnetic", "net_spin_moment_μB_per_formula_unit": 0.0, "largest_atomic_spin_moment_μB": 3.24}, "measured": ["Measured at 297 K: a = 3.924 Å and c = 12.364 Å (Journal of Physics: Condensed Matter 20, 452201_1, 2008; COD 9016374). The relaxed volume is 8.9% larger. In the measured cell, the relaxed fractional coordinates put every atom within 0.05 Å of its measured place."], "notes_on_the_results": {"notes": ["Relaxed SrFe₂As₂: space group I4/mmm, 5 atoms in the primitive cell, 20.73 Å³ per atom, 5.59 g/cm³", "Neighbours: Sr has 8 As at 3.33 Å [SrAs₈ cube]. Fe has 4 As at 2.48 Å and 4 Fe at 2.82 Å [FeAs₄ tetrahedron]. As has 4 Fe at 2.48 Å and 4 Sr at 3.33 Å. The shortest Sr–Fe distance is 3.82 Å and Sr–Sr 3.99 Å.", "Formation energy: −0.704 eV per atom, from fcc Sr (space group Fm-3m), ferromagnetic bcc Fe (space group Im-3m) and grey As (space group R-3m).", "Magnetism: antiferromagnetic, with no net moment. Spins are opposed in half of the Fe–Fe pairs at 2.82 Å and in all at 3.99 Å. The moments within atomic spheres, whose radii are about 0.4 of each atom's shortest bond and so grow with it, are Fe ±3.24 μB. r²SCAN searched the magnetic orders from ten collinear starts, and its best with opposed spins was then relaxed in PBE0, as were parallel spins. In PBE0 it lies 338 meV per Fe below them, give or take 50 on these k-meshes. So that difference isn't given as the energy between orders. In r²SCAN itself, the best order with opposed spins lies 226 meV per Fe below parallel spins.", "This order strains the crystal by up to 2.7%, which is averaged out in the structure above.", "PBE0 began from r²SCAN's result, and ran on a coarser k-mesh. r²SCAN makes this crystal a metal, unlike PBE0, so it can't correct the energy for that mesh, which may leave it off by a few meV per atom.", "r²SCAN had relaxed the crystal to 19.97 Å³ per atom.", "Band gap (PBE0): 1.00 eV, indirect. The least direct gap is 1.32 eV. That is in the zone of the magnetic cell, which is twice as large as the crystal's primitive cell and folds its bands. On this structure r²SCAN has no gap."]}, "run_times": {"this_calculation": ["r²SCAN single point, 16 runs: from 4 s (5 atoms, 400 k-points, light settings) to 16 s (5 atoms, 972 k-points, spin-polarised) on 4 vCPUs (AMD EPYC), summing to 2.1 min.", "r²SCAN single point, 6 runs (spin-polarised): from 8 s (10 atoms, 288 k-points, light settings) to 29 s (20 atoms, 256 k-points) on 16 vCPUs (AMD EPYC), summing to 79 s.", "r²SCAN relaxation, 4 runs (5 atoms, 400 k-points): from 4 s (2 steps) to 21 s (spin-polarised, 8 steps) on 4 vCPUs (AMD EPYC), summing to 41 s.", "r²SCAN relaxation, 3 runs (spin-polarised): from 11 s (5 atoms, 972 k-points, 5 steps) to 27 s (20 atoms, 100 k-points, 5 steps) on 16 vCPUs (AMD EPYC), summing to 57 s.", "PBE0 single point, 2 runs (10 atoms, spin-polarised): 46 s (100 k-points) and 77 s (90 k-points) on 16 vCPUs (AMD EPYC).", "PBE0 single point, 4 runs (spin-polarised): from 1.9 min (5 atoms, 200 k-points) to 7.9 min (10 atoms, 90 k-points) on 16 vCPUs, summing to 24 min.", "PBE0 relaxation (10 atoms, 100 k-points, spin-polarised, 5 steps): 2.2 min on 16 vCPUs (AMD EPYC).", "PBE0 relaxation (5 atoms, 200 k-points, spin-polarised, 5 steps): 6.9 min on 16 vCPUs (AMD EPYC).", "r²SCAN single point with band energies, 3 runs (10 atoms, 420 k-points, spin-polarised): from 10 s (bands at 28 k-points) to 22 s (bands at 200 k-points) on 16 vCPUs (AMD EPYC), summing to 45 s.", "PBE0 single point with band energies (10 atoms, 90 k-points, bands at 4 k-points, spin-polarised): 57 s on 16 vCPUs (AMD EPYC).", "Together these used 11 vCPU-hours."]}}